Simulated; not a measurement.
{"formula": "Li2Ca2P6O18·8H2O", "space_group": "P-1", "property": "electric field gradients and quadrupole couplings", "method": {"name": "r²SCAN", "program": "dft", "known_error": "In our tests on 74 crystals, 83 quadrupole couplings of various elements lay typically 10% from the measured ones, and within 25% four times in five, though small ones can be far off."}, "notes": ["The gradients are for atoms at rest. Vzz is the tensor's principal value of largest size. A coupling is the size of eQVzz/h, for the isotope's tabulated quadrupole moment Q (Stone, IAEA, INDC(NDS)-0833, 2021). A site's number counts its element's sites in the structure's order.", "Our tests had no ²H. Where water or a CH₃, NH₃ or NH₄ group turns, a measured coupling is an average, and can be far smaller.", "The remaining notes are on the crystal's structure and ground state.", "The gap in r²SCAN is typically 20 to 30% too narrow, by our tests."], "caution": "Some of these results are doubtful; see the notes after them.", "structure": {"cell": {"a": 7.218, "b": 7.586, "c": 10.172, "alpha": 85.73, "beta": 74.38, "gamma": 78.58}, "sites": [["Li", "1a", 0, 0, 0], ["Li", "1g", 0, 0.5, 0.5], ["Ca", "2i", 0.172, 0.193, 0.2403], ["H", "2i", 0.068, 0.2607, 0.7907], ["H", "2i", 0.0876, 0.6347, 0.0905], ["H", "2i", 0.1529, 0.3439, 0.9778], ["H", "2i", 0.1749, 0.178, 0.5522], ["H", "2i", 0.2981, 0.2957, 0.5956], ["H", "2i", 0.3064, 0.8613, 0.0921], ["H", "2i", 0.3499, 0.3858, 0.988], ["H", "2i", 0.359, 0.9815, 0.9651], ["P", "2i", 0.2554, 0.8041, 0.4857], ["P", "2i", 0.334, 0.8014, 0.7483], ["P", "2i", 0.4097, 0.5475, 0.2687], ["O", "2i", 0.02, 0.2622, 0.8903], ["O", "2i", 0.0997, 0.7042, 0.5627], ["O", "2i", 0.1214, 0.8561, 0.8148], ["O", "2i", 0.1649, 0.2794, 0.6081], ["O", "2i", 0.2045, 0.9711, 0.4075], ["O", "2i", 0.2146, 0.3886, 0.0413], ["O", "2i", 0.2446, 0.4492, 0.3259], ["O", "2i", 0.2672, 0.9827, 0.0553], ["O", "2i", 0.3765, 0.8487, 0.5867], ["O", "2i", 0.3823, 0.5851, 0.7512], ["O", "2i", 0.4164, 0.6566, 0.1407], ["O", "2i", 0.429, 0.667, 0.388], ["O", "2i", 0.4788, 0.8733, 0.7987]], "relaxed_in": "r²SCAN", "starting_structure": "a measured one from the Crystallography Open Database"}, "values": {"sites": {"Li1": {"Vzz_1e21_V_per_m2": -0.076, "asymmetry": 0.95, "Vzz_axis": "at 28° to its shortest bond (to O)", "isotope": "7Li", "quadrupole_coupling_size_MHz": 0.073, "highest_NQR_line_MHz": 0.042}, "Li2": {"Vzz_1e21_V_per_m2": -0.059, "asymmetry": 0.48, "Vzz_axis": "towards a neighbouring O", "isotope": "7Li", "quadrupole_coupling_size_MHz": 0.057, "highest_NQR_line_MHz": 0.03}, "Ca": {"Vzz_1e21_V_per_m2": -1.14, "asymmetry": 0.84, "isotope": "43Ca", "quadrupole_coupling_size_MHz": 1.13, "highest_NQR_line_MHz": 0.223}, "H1": {"Vzz_1e21_V_per_m2": 3.46, "asymmetry": 0.11, "isotope": "2H", "quadrupole_coupling_size_MHz": 0.239, "highest_NQR_line_MHz": 0.186}, "H2": {"Vzz_1e21_V_per_m2": 3.64, "asymmetry": 0.12, "isotope": "2H", "quadrupole_coupling_size_MHz": 0.251, "highest_NQR_line_MHz": 0.196}, "H3": {"Vzz_1e21_V_per_m2": 3.02, "asymmetry": 0.14, "isotope": "2H", "quadrupole_coupling_size_MHz": 0.209, "highest_NQR_line_MHz": 0.164}, "H4": {"Vzz_1e21_V_per_m2": 3.98, "asymmetry": 0.1, "isotope": "2H", "quadrupole_coupling_size_MHz": 0.275, "highest_NQR_line_MHz": 0.213}, "H5": {"Vzz_1e21_V_per_m2": 4.14, "asymmetry": 0.11, "isotope": "2H", "quadrupole_coupling_size_MHz": 0.286, "highest_NQR_line_MHz": 0.223}, "H6": {"Vzz_1e21_V_per_m2": 3.22, "asymmetry": 0.15, "isotope": "2H", "quadrupole_coupling_size_MHz": 0.223, "highest_NQR_line_MHz": 0.175}, "H7": {"Vzz_1e21_V_per_m2": 3.54, "asymmetry": 0.1, "isotope": "2H", "quadrupole_coupling_size_MHz": 0.244, "highest_NQR_line_MHz": 0.19}, "H8": {"Vzz_1e21_V_per_m2": 3.66, "asymmetry": 0.1, "isotope": "2H", "quadrupole_coupling_size_MHz": 0.253, "highest_NQR_line_MHz": 0.196}, "P1": {"Vzz_1e21_V_per_m2": -7.76, "asymmetry": 0.44}, "P2": {"Vzz_1e21_V_per_m2": -7.86, "asymmetry": 0.59}, "P3": {"Vzz_1e21_V_per_m2": -7.88, "asymmetry": 0.44}, "O1": {"Vzz_1e21_V_per_m2": -13.2, "asymmetry": 0.83, "isotope": "17O", "quadrupole_coupling_size_MHz": 8.17, "highest_NQR_line_MHz": 2.22}, "O2": {"Vzz_1e21_V_per_m2": 8.39, "asymmetry": 0.27, "isotope": "17O", "quadrupole_coupling_size_MHz": 5.19, "highest_NQR_line_MHz": 1.54}, "O3": {"Vzz_1e21_V_per_m2": 8.22, "asymmetry": 0.04, "isotope": "17O", "quadrupole_coupling_size_MHz": 5.09, "highest_NQR_line_MHz": 1.53}, "O4": {"Vzz_1e21_V_per_m2": -14.8, "asymmetry": 0.81, "isotope": "17O", "quadrupole_coupling_size_MHz": 9.14, "highest_NQR_line_MHz": 2.5}, "O5": {"Vzz_1e21_V_per_m2": 8.12, "asymmetry": 0.39, "isotope": "17O", "quadrupole_coupling_size_MHz": 5.03, "highest_NQR_line_MHz": 1.47}, "O6": {"Vzz_1e21_V_per_m2": -12.3, "asymmetry": 0.84, "isotope": "17O", "quadrupole_coupling_size_MHz": 7.63, "highest_NQR_line_MHz": 2.07}, "O7": {"Vzz_1e21_V_per_m2": 8.27, "asymmetry": 0.27, "isotope": "17O", "quadrupole_coupling_size_MHz": 5.12, "highest_NQR_line_MHz": 1.51}, "O8": {"Vzz_1e21_V_per_m2": -13.1, "asymmetry": 0.81, "isotope": "17O", "quadrupole_coupling_size_MHz": 8.13, "highest_NQR_line_MHz": 2.22}, "O9": {"Vzz_1e21_V_per_m2": 12.8, "asymmetry": 0.44, "isotope": "17O", "quadrupole_coupling_size_MHz": 7.91, "highest_NQR_line_MHz": 2.29}, "O10": {"Vzz_1e21_V_per_m2": 13.1, "asymmetry": 0.43, "isotope": "17O", "quadrupole_coupling_size_MHz": 8.11, "highest_NQR_line_MHz": 2.35}, "O11": {"Vzz_1e21_V_per_m2": 8.09, "asymmetry": 0.3, "isotope": "17O", "quadrupole_coupling_size_MHz": 5.01, "highest_NQR_line_MHz": 1.48}, "O12": {"Vzz_1e21_V_per_m2": 12.6, "asymmetry": 0.73, "isotope": "17O", "quadrupole_coupling_size_MHz": 7.78, "highest_NQR_line_MHz": 2.15}, "O13": {"Vzz_1e21_V_per_m2": 8.15, "asymmetry": 0.08, "isotope": "17O", "quadrupole_coupling_size_MHz": 5.04, "highest_NQR_line_MHz": 1.51}}}, "ground_state": {"method": "r²SCAN", "program": "dft", "energy_above_hull_meV_per_atom": 28, "magnetic_order": "none"}, "notes_on_the_results": {"notes": ["Where the asymmetry is near 1, Vzz's sign and axis say little."]}, "run_times": {"this_property": ["r²SCAN single point with electric field gradients (52 atoms, 75 k-points): 24 s on 16 vCPUs (AMD EPYC)."]}}